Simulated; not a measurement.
{"formula": "C4H14O8P2Zn", "space_group": "C2/c", "property": "band gap under pressure", "method": {"name": "r²SCAN+rVV10, from cells of slightly less and more volume with the shape and atoms relaxed, at 0 K", "program": "dft", "known_error": "In our tests of r²SCAN on nine mostly stiff crystals without moments, the gap's dE/d ln V was on average 1.0 eV from the measured one and its dE/dP 7 meV per GPa, though a soft crystal's error per GPa can be many times that."}, "notes": ["The remaining notes are on the crystal's structure and ground state.", "The gap in r²SCAN+rVV10 is typically 20 to 30% too narrow, by our tests."], "caution": "The crystal's structure or ground state is in some doubt; see the notes after the results.", "structure": {"cell": {"a": 18.285, "b": 7.991, "c": 8.273, "beta": 116.03}, "sites": [["Zn", "4e", 0, 0.0588, 0.25], ["H", "8f", 0.0506, 0.3085, 0.0421], ["H", "8f", 0.1005, 0.3772, 0.9416], ["H", "8f", 0.1056, 0.4726, 0.6574], ["H", "8f", 0.1596, 0.2659, 0.3744], ["H", "8f", 0.1936, 0.0212, 0.5882], ["H", "8f", 0.2149, 0.3995, 0.5565], ["H", "8f", 0.2467, 0.1581, 0.7706], ["C", "8f", 0.1968, 0.1504, 0.6348], ["C", "8f", 0.2111, 0.2708, 0.5079], ["P", "8f", 0.1043, 0.1914, 0.6513], ["O", "8f", 0.0326, 0.198, 0.4634], ["O", "8f", 0.0945, 0.0671, 0.7785], ["O", "8f", 0.099, 0.3729, 0.0582], ["O", "8f", 0.112, 0.3695, 0.7392]], "relaxed_in": "r²SCAN+rVV10", "starting_structure": "a measured one from the Crystallography Open Database"}, "values": {"gap_slope_with_pressure_meV_per_GPa": 103, "gap_slope_with_log_volume_eV": -1.66, "least_direct_gap_slope_with_log_volume_eV": -1.67, "hydrostatic_bulk_modulus_GPa": 16.1}, "ground_state": {"method": "r²SCAN+rVV10", "program": "dft", "energy_above_hull_meV_per_atom": 42, "band_gap_eV": 5.93, "magnetic_order": "none"}, "notes_on_the_results": {"notes": ["With 2% less and more volume (steps of 0.02 in ln V), and the shape and atoms relaxed, the pressure changes by +0.35 and −0.30 GPa, which is a bulk modulus of 16.1 GPa. Each 1% of volume changes a by 0.19%, b by 0.53% and c by 0.05%, and the angles too.", "The r²SCAN+rVV10 gap changes by +33 meV when squeezed and by −33 meV when stretched, so dE/d ln V is −1.66 eV and dE/dP is 102.8 meV per GPa.", "The least direct gap changes by +34 meV when squeezed and by −33 meV when stretched, so its dE/d ln V is −1.67 eV and its dE/dP is 103.4 meV per GPa.", "The remaining notes are on the crystal's structure and ground state.", "Its volume ends 6% smaller than in the measured structure from which it began."]}, "run_times": {"this_property": ["r²SCAN+rVV10 relaxation in a fixed cell, 7 runs (58 atoms, 75 k-points): from 18 s (1 step) to 72 s (9 steps) on 16 vCPUs (AMD EPYC), summing to 4.6 min.", "r²SCAN+rVV10 single point with band energies, 3 runs (58 atoms, 16 k-points, bands at 28 k-points): 8 to 16 s each on 16 vCPUs (AMD EPYC), summing to 38 s.", "Together these used 84 vCPU-minutes."]}}